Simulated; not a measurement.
{"formula": "KCeInSe3", "space_group": "P2_1/m", "property": "relaxed structure and formation energy", "method": {"name": "r²SCAN+rVV10", "program": "dft", "known_error": "On compounds with a large volume per atom in our tests, it missed measured formation enthalpies by 0.06 eV per atom and volumes by 1.7% on average. Its competing phases and elements may have used any of our builds. Put on one zero, their energies agreed within 0.13 meV per atom in nine of ten, but about one magnetic run in fifty ended in another state."}, "notes": ["The hull is built from a list of measured and predicted phases of these elements, in the same method. Most of those were relaxed by a learned potential and then loosely by DFT, which in a few left the potential's cell as it was.", "The states at the Fermi level are averaged over about 0.1 eV.", "A label such as Se1 counts that element's sites, in the structure's order.", "The formation energy is relative to bcc K, fcc Ce, fcc In and trigonal Se.", "Our list of phases has no other structure of this formula, so none was compared.", "r²SCAN leaves the 4f electron of trivalent Ce at the Fermi level, which can make an insulator a metal. A partly filled 4f shell has several states in r²SCAN, and a calculation can end in one that is up to 0.1 eV per atom above the lowest.", "r²SCAN+rVV10 can give a metal moments that are too large, or that the real one lacks, and can choose the wrong order.", "The moment on Ce is the spin alone, without the orbital moment, which opposes the spin and is usually larger."], "caution": "Some of these results are doubtful; see the notes after them.", "values": {"formation_energy_eV_per_atom": -1.466, "energy_above_hull_meV_per_atom": 103, "cohesive_energy_eV_per_atom": 4.14, "band_gap_eV": 0.0, "states_at_fermi_level_per_eV_per_atom": 0.79, "unenhanced_sommerfeld_coefficient_mJ_per_K2_per_mol_of_atoms": 1.85, "density_g_per_cm3": 4.79, "volume_Å3_per_atom": 30.66, "magnetic_order": "ferromagnetic", "kind_of_order_is_decided_in_this_method": false, "net_moment_μB_per_formula_unit": 0.72, "dimensions_of_bonding": 3, "is_polar": false, "nearest_neighbours_Å": {"In–Se": 2.7, "Ce–Se": 2.89, "K–Se": 3.25}, "neighbours": {"K": "7 Se at 3.25 to 3.90 Å and 1 In at 3.56 Å", "Ce": "6 Se at 2.89 to 2.97 Å [CeSe₆ octahedron, angles 85 to 94°]", "In": "3 Se (1 at 2.70 and 2 at 2.75 Å) and 2 In at 3.14 Å [InSe₃, with angles of 97 and 100°]", "Se1": "1 In at 2.70 Å, 2 Ce at 2.97 Å and 3 K (2 at 3.39 and 1 at 3.56 Å)", "Se2": "3 Ce (2 at 2.89 and 1 at 2.94 Å) and 2 K at 3.25 Å", "Se3": "2 In at 2.75 Å, 1 Ce at 2.91 Å and 2 K at 3.90 Å"}, "shortest_distances_of_other_pairs_Å": {"Ce–In": 3.81}, "lowest_mixture_of_other_formulas": [{"formula": "KCeSe2", "space_group": "R-3m", "share_of_atoms": 0.667, "formation_energy_eV_per_atom": -2.028, "structure_is_by_analogy": true}, {"formula": "InSe", "space_group": "R3m", "share_of_atoms": 0.333, "formation_energy_eV_per_atom": -0.654, "structure_is_from": "the Materials Project"}], "energy_above_that_mixture_meV_per_atom": 103}, "structure": {"cell": {"a": 9.269, "b": 4.114, "c": 9.781, "beta": 99.48}, "sites": [["K", "2e", 0.166, 0.25, 0.2027], ["Ce", "2e", 0.6406, 0.25, 0.164], ["In", "2e", 0.1226, 0.25, 0.5579], ["Se", "2e", 0.1284, 0.25, 0.835], ["Se", "2e", 0.5814, 0.25, 0.8595], ["Se", "2e", 0.6864, 0.25, 0.4655]], "relaxed_in": "r²SCAN+rVV10", "before_relaxation": {"source": "a calculated one from the Alexandria database", "space_group": "P2_1/m", "cell": {"a": 9.247, "b": 4.177, "c": 10.336, "beta": 101.27}, "sites": [["K", "2e", 0.1788, 0.25, 0.2178], ["Ce", "2e", 0.6457, 0.25, 0.1587], ["In", "2e", 0.1233, 0.25, 0.5628], ["Se", "2e", 0.1247, 0.25, 0.8292], ["Se", "2e", 0.5789, 0.25, 0.8682], ["Se", "2e", 0.6778, 0.25, 0.4427]]}}, "notes_on_the_results": {"notes": ["DFT reaches this structure both by itself and after a learned potential has taken the relaxation's first steps. No distortion of lower symmetry was looked for, except any that an order of spins or orbitals brings, so the crystal may be unstable against one.", "Through its 6 Se, Ce shares edges with 4 Ce and 2 In. Through its 3 Se, In shares edges with 2 Ce, and corners with 2 In (In–Se–In 97°). That count leaves out K.", "The magnetic order is undecided, since the lowest states are too close to rank with confidence."]}, "run_times": {"relaxation_and_ground_state": ["The learned potential PET-MAD, first guess at the structure, which DFT may not use (12 atoms): 13 s on 4 vCPUs (Intel Xeon).", "r²SCAN+rVV10 single point (12 atoms, 24 k-points, spin-polarised): 31 s on 4 vCPUs (Intel Xeon).", "r²SCAN+rVV10 single point, 2 runs (light settings): 9 s (12 atoms, 90 k-points) and 72 s (24 atoms, 54 k-points, spin-polarised) on 16 vCPUs (Intel Xeon).", "r²SCAN+rVV10 relaxation, 2 runs (12 atoms, spin-polarised): 6.4 min (48 k-points, 10 steps) and 10 min (100 k-points, 11 steps) on 16 vCPUs (Intel Xeon).", "r²SCAN+rVV10 single point (12 atoms, 24 k-points, spin-polarised): 2.0 min on 4 vCPUs (Intel Xeon).", "r²SCAN+rVV10 single point, 16 runs (spin-polarised): from 24 s (12 atoms, 100 k-points, light settings) to 9.4 min (48 atoms, 28 k-points, light settings) on 16 vCPUs, summing to 37 min.", "r²SCAN+rVV10 single point with band energies (12 atoms, 240 k-points, bands at 184 k-points, spin-polarised): 87 s on 16 vCPUs (AMD EPYC).", "Together these used 15 vCPU-hours."]}}